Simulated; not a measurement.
{"formula": "Ca2ZrRh3", "space_group": "Cmmm", "property": "optical response and colour of a metal", "method": {"name": "r²SCAN", "program": "dft", "known_error": "In our tests on 21 metals, its reflectance near 633 nm missed the measured one by 4 percentage points in the median, but by 19 to 28 in copper, TiN and AuAl₂, and in an earlier test by 38 in VN."}, "notes": ["The spectrum is that of independent particles, without local fields or spin–orbit coupling. The free electrons' damping isn't calculated, but taken as 0.1 eV. The transitions between bands are smeared by 0.1 eV, and their lifetimes, which would smooth peaks and dips, are left out.", "A reflectance is a flat surface's at normal incidence, and the colour is that of its mirror reflection in daylight. They and ε are means over polarisations. The film is free-standing and has that mean ε, and the sunlight is AM1.5G. The sphere is far smaller than the wavelength, and a value for a range is a mean over photon energy. The dip is the lowest clear local minimum from 390 to 750 nm, and its place is only rough.", "The lowest plasmon is taken as the first energy at which ε₁ rises through zero with an ε₂ under 2, or under 5 if that zero is sharp. The strongest peak of energy loss can lie far higher. Over 8 eV ε₁ often grazes zero, so the plasmon can be many eV wide, and another zero could have counted. Its energy hasn't been tested against measurement."], "values": {"unscreened_plasma_energy_of_free_electrons_eV": 4.99, "least_unscreened_plasma_energy_over_polarisations_eV": 4.87, "polarisation_of_plasmon_and_onset": "none, as they are those of the mean ε", "lowest_plasmon_eV": 11.06, "interband_onset_eV": null, "reflectance_percent": {"450 nm": 37, "550 nm": 49, "633 nm": 55, "650 nm": 56}, "permittivity_at_633_nm": {"ε1": -4.6, "ε2": 12}, "dip_in_reflectance": {"wavelength_nm": 420, "reflectance_percent": 37}, "interband_ε2": {"0.5 eV": 45, "0.75 eV": 36, "1 eV": 32, "1.25 eV": 23, "1.5 eV": 16, "2 eV": 11, "3 eV": 9.0, "5 eV": 9.2}, "plasmonic_quality_−ε1/ε2_at_633_nm": 0.4, "colour_CIELAB": {"L*": 75, "a*": 0, "b*": 12, "C*": 12}, "sunlight_absorbed_by_an_opaque_piece_percent": 40, "daylight_through_a_10_nm_film_percent": 38, "width_of_hyperbolic_range_eV": 0.0, "absorption_of_a_small_sphere_in_water_um2_per_um3": {"400 to 700 nm": 23, "700 to 1350 nm": 6.1}, "mean_interband_ε2_from_800_to_2500_nm": 29}, "structure": {"cell": {"a": 4.719, "b": 14.085, "c": 6.835}, "sites": [["Ca", "2a", 0, 0, 0], ["Ca", "2d", 0, 0, 0.5], ["Ca", "4i", 0, 0.3343, 0], ["Zr", "4j", 0, 0.3352, 0.5], ["Rh", "4l", 0, 0.5, 0.2719], ["Rh", "8n", 0, 0.1742, 0.2793]], "relaxed_in": "r²SCAN", "starting_structure": "a calculated one from the Alexandria database"}, "ground_state": {"method": "r²SCAN", "program": "dft", "energy_above_hull_meV_per_atom": 32, "magnetic_order": "none"}, "notes_on_the_results": {"notes": ["The free electrons' plasma energy is 4.99 eV (5.1 along a, 5.0 along b and 4.9 along c). The mean ε₁ first rises through zero at 2.60 eV, but with an ε₂ of 8.4 that is too damped to count as a plasmon. The lowest zero that is sharp, or has little loss, is the plasmon at 11.06 eV.", "Up to 8 eV, the mean ε₂ of the transitions between bands has a local peak of 12 at 4.6 eV. It is already over 1 at 0.3 eV, the lowest energy that is looked at, so no onset is given. A clear window, in which it stays under 1 just above the plasmon, is looked for only where the plasmon lies under 5 eV.", "At 633 nm, depending on the polarisation, it reflects 55% along a, 56% along b and 53% along c, a contrast of 3 points.", "The absorption of a small sphere of it in water has no strong, clear peak between 0.5 and 5 eV, but rises to 58 μm² per μm³ by 5 eV. The sphere's plasmon needs ε₁ near −3.5 and a small ε₂.", "From 4.31 eV to 4.72 eV, ε₁ is negative for one polarisation and positive for another, and that is the widest of several such stretches. But to count as hyperbolic it has to be larger in size than ε₂ in both, and no such range is 0.05 eV wide. Within that stretch it comes nearest at 4.55 eV, where ε is 1.6 + 11i along a, −1.5 + 11i along b and −0.48 + 13i along c."]}, "run_times": {"this_property": ["r²SCAN single point with independent-particle optics (12 atoms, 270 k-points, 135-point k-mesh for the optics, 211 bands, k·p interpolation between the k-points): 2.5 min on 4 vCPUs (AMD EPYC)."]}}